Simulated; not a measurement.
{"formula": "La2MnPd3P4", "space_group": "P-4m2", "property": "plasma frequency and Fermi velocity", "method": {"name": "r²SCAN", "program": "The DFT code and BoltzTraP2 26.3.1", "known_error": "In our tests on 28 metals, its plasma frequencies missed the measured ones by 13% in the median and were mostly too high, most of all in the magnets Fe and FeSn, at 1.7 and 2.6 times the measured."}, "notes": ["BoltzTraP2 interpolated the bands from 387 irreducible k-points. The sums over the Fermi surface are at 300 K, without spin–orbit coupling. The plasma frequency is Drude's, unscreened. All electrons are taken to have one mean free path λ, which isn't calculated. Correlations that make electrons heavier are left out.", "These are the figures of the magnetic order that is given, and can change much with that order.", "The remaining notes are on the crystal's structure and ground state.", "r²SCAN can give a metal moments that are too large, or that the real one lacks, and can choose the wrong order."], "structure": {"cell": {"a": 4.318, "c": 9.731}, "sites": [["La", "2g", 0, 0.5, 0.2608], ["Mn", "1a", 0, 0, 0], ["Pd", "1b", 0.5, 0.5, 0], ["Pd", "2g", 0, 0.5, 0.6112], ["P", "1c", 0.5, 0.5, 0.5], ["P", "1d", 0, 0, 0.5], ["P", "2g", 0, 0.5, 0.8664]], "relaxed_in": "r²SCAN", "starting_structure": "a calculated one from the Alexandria database"}, "values": {"plasma_frequency_eV": 2.55, "rms_fermi_velocity_1e5_m_per_s": 3.76, "resistivity_times_mean_free_path_1e-16_ohm_m2": 32.7, "lowest_plasma_frequency_eV": 1.79, "highest_plasma_frequency_eV": 2.85, "resistivity_times_mean_free_path_along_best_axis_1e-16_ohm_m2": 27.8, "resistivity_times_mean_free_path_along_worst_axis_1e-16_ohm_m2": 50.2}, "ground_state": {"method": "r²SCAN", "program": "dft", "energy_above_hull_meV_per_atom": 52, "magnetic_order": "antiferromagnetic"}, "notes_on_the_results": {"notes": ["The plasma frequency is 2.85 eV in the ab plane and 1.79 along c, with a root mean square of 2.55. On their own k-mesh, these sums have 0.32 states per eV and atom at the Fermi level.", "The resistivity times λ is 27.8 × 10⁻¹⁶ Ω m² in the ab plane and 50.2 along c, with a harmonic mean of 32.7."]}, "run_times": {"this_property": ["r²SCAN single point with band energies, 7 runs (20 atoms, 243 k-points, spin-polarised): from 37 s (bands at 30 k-points) to 11 min (bands at 320 k-points) on 16 vCPUs, summing to 25 min.", "BoltzTraP2, band interpolation and Boltzmann transport, 4 runs (20 atoms, 16 bands): from 5 s (161 irreducible k-points) to 9 s (65 irreducible k-points) on 4 vCPUs, summing to 26 s.", "Together these used 6.8 vCPU-hours."]}}